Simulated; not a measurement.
{"formula": "GdAlO3", "space_group": "Pnma", "property": "the electronic and static permittivities, Born charges and optical vibrations at Γ", "method": {"name": "the dielectric response, starting from the crystal as relaxed in r²SCANh", "program": "our DFT code", "run_in": "r²SCAN, with HSE06's ε∞", "as_run": ["A magnet's response isn't set up here in r²SCANh, so the crystal was relaxed again in r²SCAN. Its cell is then 0.6% larger, and its gap on the k-mesh is 4.83 eV."], "in_general": "Perturbation theory gives the electronic permittivity and, except in most magnets, the Born charges. Where it can't take the ground state's functional, another stands in. Harmonic vibrations give the ions' part. Against measurements, r²SCAN's electronic permittivity was typically 5% off (HSE06's 2%), at worst 31% high or 66% low, and the top frequency 3%. Across 120 crystals, r²SCAN's static permittivity was typically 4% off below 20, and 21% above. Our DFT code gives the electrons' response and force constants. A repeat uses VASP. Our own scripts take slopes where runs give only forces or Berry phases, impose symmetry and sum rules, find the modes, and apply Gonze and Lee's formulas.", "caveats": ["Our DFT code calculated the vibrations at Γ and the Born charges in r²SCAN, from the forces and the Berry phases with atoms moved, for the relaxed crystal, in its magnetic order. Perturbation theory here doesn't take that functional with spin, so the electronic permittivity is HSE06's, on the same structure. In our tests HSE06's electronic permittivity was 5% below the measured one in MnO, and 7 to 25% below PBEsol+U's in four oxides."]}, "notes": ["A magnet's response isn't set up here in r²SCANh, so the crystal was relaxed again in r²SCAN. Its cell is then 0.6% larger, and its gap on the k-mesh is 4.83 eV.", "Our DFT code calculated the vibrations at Γ and the Born charges in r²SCAN, from the forces and the Berry phases with atoms moved, for the relaxed crystal, in its magnetic order. Perturbation theory here doesn't take that functional with spin, so the electronic permittivity is HSE06's, on the same structure. In our tests HSE06's electronic permittivity was 5% below the measured one in MnO, and 7 to 25% below PBEsol+U's in four oxides."], "values": {"electronic_permittivity": "3.92 (in HSE06, on the structure from r²SCAN)", "static_permittivity": 19.1, "refractive_index": "1.98 (in HSE06, on the structure from r²SCAN)", "birefringence": "0.028 (in HSE06, on the structure from r²SCAN)", "lowest_optical_vibration_at_Γ_in_cm⁻¹": "96 (in r²SCAN)", "highest_vibration_at_Γ_without_the_longitudinal_shift_in_cm⁻¹": "746 (in r²SCAN)", "highest_vibration_at_Γ_with_the_longitudinal_shift_in_cm⁻¹": 753}, "structure": {"cell": {"a": 5.298, "b": 7.429, "c": 5.236}, "sites": [["Gd", "4c", 0.0398, 0.25, 0.4911], ["Al", "4a", 0, 0, 0], ["O", "4c", 0.4849, 0.25, 0.5739], ["O", "8d", 0.2147, 0.5393, 0.7151]], "relaxed_in": "r²SCANh", "starting_structure": "a measured one from the Crystallography Open Database"}, "notes_on_the_results": {"notes": ["Electronic permittivity ε∞, with the ions held: 3.92 along a, 3.87 along b and 3.98 along c, with a mean of 3.92. Well below the gap and above the vibrations, the mean gives a refractive index of 1.980, and the birefringence is 0.028.", "Born charges in e, as means over directions: Gd +4.08, Al +2.98, O1 −2.36 (principal values −2.62, −2.34 and −2.11), O2 −2.35.", "Static permittivity, with the ions free and the cell held: 19.7 along a, 18.3 along b and 19.4 along c, with a mean of 19.1. Of the 15.2 that the ions add to the mean, 3.33 comes from the vibration at 205 cm⁻¹ (kinetic energy 51% O, 31% Gd and 18% Al), 3.31 from that at 201 cm⁻¹ (49% O, 34% Gd and 17% Al) and 3.23 from that at 200 cm⁻¹ (53% O, 30% Gd and 16% Al). The lowest vibration that adds 0.1 or more is at 129 cm⁻¹ (90% Gd), and adds 0.30. The polar vibrations' mean frequency, weighted by what each adds and taken over inverse squares, is 230 cm⁻¹.", "Optical vibrations at Γ, without the longitudinal shift, run from 96 to 746 cm⁻¹, and number 57. The lowest one's kinetic energy is 96% Gd, and the highest one's 100% O. With the field that a long polar wave brings, the highest frequency in any direction is 753 cm⁻¹, and that vibration's kinetic energy is 65% O and 33% Al.", "For comparison, the crystal was relaxed again and calculated wholly in PBEsol. Its volume there is 0.6% smaller. That gives a mean electronic permittivity of 4.57 and a static one of 19.9, with the lowest vibration at 95 cm⁻¹."]}, "run_times": {"this_calculation": ["Our DFT code, r²SCAN single point (20 atoms, 54 k-points, spin-polarised): 33 s on 4 vCPUs (AMD EPYC).", "Our DFT code, r²SCAN single point (20 atoms, 200 k-points, spin-polarised): 40 s on 16 vCPUs (AMD EPYC).", "Our DFT code, r²SCAN relaxation (20 atoms, 54 k-points, spin-polarised, 6 steps): 74 s on 16 vCPUs (AMD EPYC).", "Our DFT code, r²SCAN single point with band energies, 3 runs (20 atoms, 200 k-points, spin-polarised): from 26 s (bands at 22 k-points) to 63 s (bands at 81 k-points) on 16 vCPUs, summing to 2.4 min.", "Our DFT code, r²SCAN finite-difference Γ-point phonons with their ground state (20 atoms, 54 k-points, spin-polarised): 4.9 min on 16 vCPUs (AMD EPYC).", "Our DFT code, r²SCAN single point with Berry-phase polarisation (20 atoms, 75 k-points, spin-polarised): 82 s on 4 vCPUs (AMD EPYC).", "Our DFT code, r²SCAN single point with Berry-phase polarisation, 17 runs (20 atoms, 75 k-points, spin-polarised): 30 s to 2.2 min each on 16 vCPUs, summing to 20 min.", "Our DFT code, HSE06 single point (20 atoms, 18 k-points, spin-polarised): 1.7 min on 16 vCPUs (AMD EPYC).", "Our DFT code, HSE06 DFPT permittivity and Born charges with their ground state (20 atoms, 18 k-points, spin-polarised): 5.3 min on 16 vCPUs (AMD EPYC).", "Our DFT code, PBEsol single point, 2 runs (20 atoms, spin-polarised): 20 s (54 k-points) and 51 s (200 k-points) on 4 vCPUs (AMD EPYC).", "Our DFT code, PBEsol relaxation (20 atoms, 54 k-points, spin-polarised, 7 steps): 26 s on 16 vCPUs (AMD EPYC).", "Our DFT code, PBEsol single point with band energies, 3 runs (20 atoms, 200 k-points, spin-polarised): from 28 s (bands at 8 k-points) to 48 s (bands at 81 k-points) on 16 vCPUs (AMD EPYC), summing to 1.8 min.", "Our DFT code, PBEsol DFPT Γ-point phonons, permittivity and Born charges with their ground state (20 atoms, 54 k-points, 96-point k-mesh for the field's response in a reduced basis, spin-polarised): 3.9 min on 16 vCPUs (AMD EPYC).", "Together these used 12 vCPU-hours."]}}